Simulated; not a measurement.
{"formula": "NaLa2CoO6", "space_group": "P2_1/c", "property": "relaxed structure and formation energy", "method": {"name": "r²SCAN+U (U = 2.3 eV on Co)", "program": "dft", "known_error": "On oxides and halides with a U in our tests, it missed measured formation enthalpies by 0.03 eV per atom and volumes by 1% on average. Its competing phases and elements may have used any of our builds. Put on one zero, their energies agreed within 0.13 meV per atom in nine of ten, but about one magnetic run in fifty ended in another state."}, "notes": ["A learned potential took the relaxation's first steps, and DFT finished it. No distortion of lower symmetry was looked for, except any that an order of spins or orbitals brings, so the crystal may be unstable against one.", "The hull is built from a list of measured and predicted phases of these elements, in the same method. Most of those were relaxed by a learned potential and then loosely by DFT, which in a few left the potential's cell as it was.", "The energies of the metals with a U, and of O₂, F₂ and Cl₂, each have a shift that is fitted to measured formation enthalpies.", "A label such as O1 counts that element's sites, in the structure's order.", "The formation energy is relative to bcc Na, double hcp La, Co's fitted energy and O₂'s fitted energy.", "Our list of phases has no other structure of this formula, so none was compared.", "Its gap is called direct or indirect in the zone of the magnetic cell, which is twice as large as the crystal's primitive cell and folds its bands.", "In our tests on oxides, the gap in r²SCAN with a U missed measured ones by 0.5 eV on average, and was about as often too wide as too narrow.", "r²SCAN+U can choose the wrong magnetic order, or give one to a crystal that really has none."], "caution": "Some of these results are doubtful; see the notes after them.", "structure": {"cell": {"a": 5.525, "b": 5.728, "c": 9.58, "beta": 124.98}, "sites": [["Na", "2a", 0, 0, 0], ["La", "4e", 0.2607, 0.0535, 0.7492], ["Co", "2d", 0.5, 0, 0.5], ["O", "4e", 0.1928, 0.0258, 0.2742], ["O", "4e", 0.2715, 0.6821, 0.0409], ["O", "4e", 0.3668, 0.2292, 0.0488]], "relaxed_in": "r²SCAN+U (U = 2.3 eV on Co)", "before_relaxation": {"source": "a calculated one from the Alexandria database", "space_group": "P2_1/c", "cell": {"a": 5.535, "b": 5.88, "c": 9.628, "beta": 125.09}, "sites": [["Na", "2a", 0, 0, 0], ["La", "4e", 0.2644, 0.0643, 0.7484], ["Co", "2d", 0.5, 0, 0.5], ["O", "4e", 0.1842, 0.0344, 0.2761], ["O", "4e", 0.2669, 0.6739, 0.0434], ["O", "4e", 0.3836, 0.2268, 0.0566]]}}, "values": {"formation_energy_eV_per_atom": -2.471, "energy_above_hull_meV_per_atom": 85, "band_gap_eV": 1.05, "gap_is_direct": false, "least_direct_gap_eV": 1.09, "density_g_per_cm3": 6.09, "volume_Å3_per_atom": 12.42, "magnetic_order": "antiferromagnetic", "kind_of_order_is_decided_in_this_method": true, "net_moment_μB_per_formula_unit": 0.0, "dimensions_of_bonding": 3, "is_polar": false, "nearest_neighbours_Å": {"Co–O": 1.84, "Na–O": 2.2, "La–O": 2.43}, "neighbours": {"Na": "6 O (2 at 2.20, 2 at 2.23 and 2 at 2.25 Å) [NaO₆ octahedron]", "La": "8 O at 2.43 to 2.77 Å [1 more O at 3.19 Å]", "Co": "6 O (4 at 1.84 and 2 at 1.89 Å) [CoO₆ octahedron]", "O1": "1 Co at 1.84 Å, 1 Na at 2.20 Å and 2 La at 2.43 and 2.47 Å", "O2": "1 Co at 1.84 Å, 1 Na at 2.25 Å and 3 La (1 at 2.44, 1 at 2.66 and 1 at 2.75 Å)", "O3": "1 Co at 1.89 Å, 1 Na at 2.23 Å and 3 La (1 at 2.46, 1 at 2.62 and 1 at 2.77 Å)"}, "shortest_distances_of_other_pairs_Å": {"Na–La": 3.22, "La–Co": 3.23, "La–La": 3.89, "Na–Co": 3.92}, "lowest_mixture_of_other_formulas": [{"formula": "La2O2(O2)", "space_group": "C2/m", "share_of_atoms": 0.6, "formation_energy_eV_per_atom": -3.24, "structure_is_by_analogy": true}, {"formula": "NaCoO2", "space_group": "R-3m", "share_of_atoms": 0.4, "formation_energy_eV_per_atom": -1.532, "structure_is_from": "the Materials Project"}], "energy_above_that_mixture_meV_per_atom": 85}, "notes_on_the_results": {"notes": ["Through its 6 O, Na shares faces with 2 La, edges with 4 La, and corners with 2 La and 6 Co. Through its 8 O, La shares faces with 1 Na and 1 Co, edges with 2 Na, 4 La and 2 Co, and corners with 1 Na, 6 La and 1 Co. Through its 6 O, Co shares faces with 2 La, edges with 4 La, and corners with 6 Na and 2 La.", "Occupations of the d shells' natural orbitals, out of 1 for each spin, with U = 2.3 eV on Co: Co, majority 1.00 × 3, 0.67 × 2 and minority 1.00, 0.54, 0.50, 0.30, 0.25.", "The electrons with a U may settle in several states, and this is the lowest that a search found in this cell."]}, "run_times": {"relaxation_and_ground_state": ["The learned potential PET-OMat, first guess at the structure, which DFT may not use (20 atoms): 12 s on 4 vCPUs (AMD EPYC).", "r²SCAN+U single point, 9 runs (20 atoms): from 22 s (72 k-points, light settings) to 87 s (36 k-points, spin-polarised) on 4 vCPUs (Intel Xeon), summing to 7.1 min.", "r²SCAN+U single point, 24 runs (spin-polarised): from 9 s (40 atoms, 12 k-points, light settings) to 60 s (40 atoms, 80 k-points) on 16 vCPUs (Intel Xeon), summing to 10 min.", "r²SCAN+U search for the lowest filling of the orbitals, 3 runs (spin-polarised, light settings): from 70 s (40 atoms, 9 k-points) to 10 min (20 atoms, 12 k-points) on 4 vCPUs (Intel Xeon), summing to 19 min.", "r²SCAN+U relaxation, 2 runs (20 atoms, spin-polarised, 7 steps): 37 s (72 k-points) and 78 s (140 k-points) on 16 vCPUs (Intel Xeon).", "r²SCAN+U single point with band energies, 3 runs (40 atoms, 80 k-points, spin-polarised): from 61 s (bands at 10 k-points) to 77 s (bands at 43 k-points) on 16 vCPUs (Intel Xeon), summing to 3.3 min.", "Together these used 5.9 vCPU-hours."]}}